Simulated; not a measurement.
{"material": "amorphous SiO₂/largely crystalline HfO₂ with an oxide layer of 50% Ce and 50% Te", "family": "dipole layers between amorphous silica and largely crystalline hafnia", "design": {"dopant": "Ce", "codopant": "Te", "share": 50}, "added_cations_1e14_per_cm2": {"Ce": 3.63, "Te": 3.63}, "method": "Learned potentials made this structure. NEP89 quenched the two films, and PET-MAD relaxed them, and then, with every mass set to 25 u, melted the middle of the stack at 5000 K, held it at 3200 K for 4.5 ps, cooled it to 1400 K in 9 ps and then to 100 K, and relaxed it. r²SCAN at 500 eV (PAW, Γ point, dipole correction) then relaxed it for up to 12 steps, towards 0.12 eV/Å. Atoms tagged 0 stayed where the potentials put them, and those tagged 2 moved as one body. The undoped stacks' and crystalline oxides' values were calculated beforehand in the DFT code, with the same PAW files. A threshold shift is the vacuum step of a blank, which is the same stack with a layer of HfO₂, less this stack's.", "check_against_measurements": "This method missed its check: for six elements, differences between mean shifts were 0.32 V off, where 0.25 was allowed and predicting no change gives 0.44. That supports a large change's direction, and not its size. The other quantities are unchecked. No measured shift was compared for Ce. No measured shift was compared for Te.", "limits": "There is no silicon channel, gate metal or fixed charge, and the layer was put at the interface by hand. The potentials have no explicit long-range electrostatics. PET-MAD's energies favour large dipoles more than r²SCAN's do, so it probably exaggerates differences between layers. The slab's free faces can set its gap. The melt's height is fixed by an assumed volume for each oxide, which the added thickness mostly repeats.", "note": "This is one small glass. Its step scatters from glass to glass by 0.6 to 1.2 V, depending on the layer, so only the mean of many is a prediction. A state's shares are as the DFT code divides it among the atoms, and another division would give other shares.", "zero_of_the_shifts": "The blank only adds HfO₂ to HfO₂, which should shift nothing, yet its vacuum step lies 0.26 ± 0.05 V from that of the stack with no layer, for an unknown cause. So the zero of these shifts is unsure by about that much, and those from the blank were mostly more negative than the measured ones.", "threshold_shift_of_all_cells_V": {"mean": -0.607, "standard_error": 0.07, "cells": 121, "mean_from_the_stack_with_no_layer": -0.352}, "r2SCAN": {"vacuum_step_hafnia_less_silica_eV": -0.723, "slab_gap_eV": 1.533, "highest_filled_state_shares": {"Si": 0.0, "O": 0.94, "Hf": 0.05, "Te": 0.0, "Ce": 0.01}, "lowest_empty_state_shares": {"Si": 0.0, "O": 0.03, "Hf": 0.0, "Te": 0.0, "Ce": 0.96}, "threshold_shift_V": -0.75, "largest_force_left_eV_per_angstrom": 0.125, "dopants": {"Ce": {"effective_coordination_number": 5.25, "oxygen_bond_angstrom": 2.241, "share_of_its_oxygens_on_Si": 0.05, "share_of_its_oxygens_on_Hf": 0.8}, "Te": {"effective_coordination_number": 3.07, "oxygen_bond_angstrom": 1.914, "share_of_its_oxygens_on_Si": 0.23, "share_of_its_oxygens_on_Hf": 0.54}}, "Si_O_Si_bridges": 46, "oxygens_on_one_Si": 4, "O_O_bonds": 0}, "structure_from_the_learned_potentials": {"cell_angstrom": [10.5, 10.5, 30.0], "elements": "Si Si O O O O O Si O O Si O O O Si O O O Si O O Si Si O O O O Si O O O O Si O Si O Si O Si O O O O O Si O Si Si Si O O Si Si O O O O O O Si O O O O O Si O Si Si O Si O O O O Hf O Hf Hf Hf O O O O O O Hf Hf Hf O O O Hf Hf Hf O O O O O Hf O O O O Hf Hf O O Hf O Hf O O O Hf Hf O O O Hf Hf O O Hf O Hf Hf O Hf O Hf O O O O O O O O O O O O Te Ce O O O O Te O O O Te O Ce Te O O O Ce O Ce O O O O", "tags": "000111010100000011001001000110110001111011011111100000000101101100010110222122122112112112122112112122221111222212121212121111222122111111112222111111111111111111111111", "positions_angstrom": [[7.484, 8.54, 6.302], [7.099, 0.85, 6.29], [1.597, 6.34, 5.96], [3.158, 4.547, 17.361], [5.479, 4.32, 12.182], [8.65, 0.403, 11.366], [4.735, 9.194, 8.968], [1.649, 8.834, 11.63], [6.748, 2.186, 5.424], [0.979, 1.075, 11.126], [2.865, 2.581, 6.427], [6.34, 3.605, 7.535], [8.898, 7.745, 6.348], [1.711, 3.65, 5.99], [1.023, 4.974, 6.601], [5.766, 0.5, 7.19], [2.982, 5.184, 12.306], [8.103, 4.726, 12.091], [5.43, 6.338, 6.065], [4.28, 2.982, 5.787], [6.981, 2.416, 11.266], [6.027, 9.98, 8.441], [9.657, 0.68, 8.121], [9.86, 3.004, 11.474], [5.428, 6.012, 7.68], [2.886, 7.628, 7.916], [1.308, 4.886, 8.203], [4.332, 5.166, 11.367], [1.562, 6.281, 10.394], [9.919, 5.189, 6.409], [6.642, 0.335, 9.656], [0.268, 5.326, 12.497], [6.574, 5.019, 8.317], [10.076, 2.051, 8.915], [5.82, 3.424, 5.994], [1.555, 3.318, 10.108], [7.082, 0.822, 11.136], [2.784, 1.826, 13.257], [1.652, 6.047, 12.004], [6.456, 7.503, 5.636], [3.439, 1.66, 10.615], [9.782, 5.133, 10.061], [7.07, 8.876, 7.85], [4.919, 6.645, 11.1], [6.829, 4.017, 11.351], [6.689, 4.676, 9.879], [9.635, 4.597, 11.583], [2.463, 1.124, 11.858], [9.179, 9.513, 10.688], [3.097, 2.569, 8.026], [2.08, 8.963, 5.83], [1.762, 10.338, 6.661], [2.645, 7.499, 6.312], [8.332, 1.097, 7.31], [2.472, 10.2, 8.104], [7.482, 9.965, 5.49], [10.321, 6.966, 8.36], [2.476, 8.747, 10.256], [4.007, 6.961, 5.622], [0.527, 5.816, 9.272], [9.98, 8.222, 14.261], [2.395, 1.121, 5.906], [9.462, 9.929, 9.142], [3.968, 4.246, 10.026], [0.201, 0.15, 6.99], [9.241, 6.435, 7.239], [7.943, 5.784, 7.93], [0.303, 2.323, 10.36], [3.154, 8.936, 8.838], [7.951, 8.415, 10.904], [3.07, 2.948, 9.626], [5.884, 4.93, 5.338], [5.522, 4.138, 22.646], [5.524, 7.638, 22.639], [8.049, 0.644, 22.84], [0.292, 7.326, 20.467], [8.046, 7.643, 22.837], [4.265, 0.638, 24.223], [5.786, 0.7, 20.386], [9.515, 4.14, 24.235], [2.795, 7.635, 22.83], [6.995, 0.702, 18.832], [6.777, 5.903, 21.116], [0.275, 0.651, 22.642], [0.725, 2.786, 18.498], [4.217, 6.125, 20.322], [4.267, 4.136, 24.228], [2.711, 2.452, 18.405], [4.671, 8.034, 16.046], [5.555, 2.39, 24.603], [4.48, 9.395, 19.951], [0.271, 4.138, 22.652], [9.515, 7.641, 24.224], [0.573, 4.147, 20.318], [2.691, 5.991, 18.872], [3.116, 2.384, 24.658], [4.345, 2.04, 19.755], [1.618, 5.86, 21.094], [0.307, 9.393, 24.586], [9.343, 2.885, 20.31], [1.684, 9.389, 23.119], [0.273, 7.637, 22.641], [2.799, 0.641, 22.832], [3.116, 9.386, 24.644], [6.611, 2.586, 21.017], [3.065, 9.266, 18.587], [4.775, 4.008, 20.568], [0.761, 5.535, 18.818], [8.366, 5.896, 24.657], [9.519, 0.642, 24.226], [5.526, 0.648, 22.644], [1.679, 2.388, 23.132], [5.567, 1.106, 15.071], [5.555, 9.389, 24.591], [6.792, 9.38, 20.947], [6.931, 5.891, 23.128], [7.917, 4.371, 20.301], [8.047, 4.141, 22.849], [1.609, 9.587, 15.84], [3.117, 5.891, 24.654], [5.637, 7.568, 20.497], [6.934, 9.393, 23.127], [9.689, 0.347, 19.07], [7.849, 9.945, 14.468], [0.61, 0.642, 20.43], [6.018, 4.42, 19.166], [4.264, 7.636, 24.218], [1.679, 5.885, 23.131], [8.368, 9.392, 24.655], [8.052, 7.868, 14.944], [0.306, 5.893, 24.603], [6.931, 2.392, 23.134], [2.105, 0.523, 18.956], [4.058, 9.818, 16.943], [6.851, 7.574, 13.308], [3.237, 2.153, 16.483], [4.243, 9.029, 14.4], [2.865, 4.053, 19.745], [3.766, 7.397, 17.776], [6.599, 8.162, 16.348], [8.367, 2.391, 24.662], [5.555, 5.89, 24.595], [0.307, 2.388, 24.605], [2.796, 4.137, 22.846], [4.043, 4.144, 15.709], [9.037, 2.192, 18.119], [6.658, 7.345, 18.824], [2.433, 10.048, 12.384], [8.341, 4.248, 18.287], [8.106, 6.041, 15.733], [6.144, 8.355, 11.777], [9.498, 5.545, 20.674], [4.764, 6.022, 15.668], [0.051, 8.973, 11.348], [7.331, 1.236, 14.513], [1.733, 7.849, 19.115], [6.775, 5.543, 17.209], [10.36, 9.804, 15.228], [8.303, 1.63, 16.117], [9.247, 8.991, 16.584], [1.174, 9.351, 21.032], [3.484, 0.398, 14.943], [1.479, 2.344, 21.052], [7.967, 9.206, 18.539], [5.748, 3.722, 16.356], [1.838, 7.54, 12.586], [9.213, 8.14, 19.637], [6.234, 10.477, 12.229]]}, "structure_after_r2SCAN": {"cell_angstrom": [10.5, 10.5, 30.0], "elements": "Si Si O O O O O Si O O Si O O O Si O O O Si O O Si Si O O O O Si O O O O Si O Si O Si O Si O O O O O Si O Si Si Si O O Si Si O O O O O O Si O O O O O Si O Si Si O Si O O O O Hf O Hf Hf Hf O O O O O O Hf Hf Hf O O O Hf Hf Hf O O O O O Hf O O O O Hf Hf O O Hf O Hf O O O Hf Hf O O O Hf Hf O O Hf O Hf Hf O Hf O Hf O O O O O O O O O O O O Te Ce O O O O Te O O O Te O Ce Te O O O Ce O Ce O O O O", "tags": "000111010100000011001001000110110001111011011111100000000101101100010110222122122112112112122112112122221111222212121212121111222122111111112222111111111111111111111111", "positions_angstrom": [[7.484, 8.54, 6.302], [7.099, 0.85, 6.29], [1.597, 6.34, 5.96], [2.842, 4.495, 17.11], [5.464, 4.331, 12.174], [8.624, 0.398, 11.346], [4.735, 9.194, 8.968], [1.632, 8.836, 11.622], [6.748, 2.186, 5.424], [0.972, 1.069, 11.102], [2.865, 2.581, 6.427], [6.34, 3.605, 7.535], [8.898, 7.745, 6.348], [1.711, 3.65, 5.99], [1.023, 4.974, 6.601], [5.766, 0.5, 7.19], [2.975, 5.208, 12.293], [8.092, 4.726, 12.079], [5.43, 6.338, 6.065], [4.28, 2.982, 5.787], [6.968, 2.428, 11.223], [6.027, 9.98, 8.441], [9.657, 0.68, 8.121], [9.854, 2.994, 11.474], [5.428, 6.012, 7.68], [2.886, 7.628, 7.916], [1.308, 4.886, 8.203], [4.318, 5.166, 11.352], [1.543, 6.287, 10.391], [9.919, 5.189, 6.409], [6.636, 0.336, 9.644], [0.256, 5.317, 12.49], [6.574, 5.019, 8.317], [10.076, 2.051, 8.915], [5.82, 3.424, 5.994], [1.552, 3.319, 10.112], [7.06, 0.83, 11.12], [2.809, 1.849, 13.197], [1.629, 6.054, 11.998], [6.456, 7.503, 5.636], [3.431, 1.63, 10.569], [9.776, 5.115, 10.052], [7.07, 8.876, 7.85], [4.914, 6.646, 11.066], [6.815, 4.025, 11.344], [6.667, 4.7, 9.88], [9.622, 4.586, 11.576], [2.458, 1.121, 11.822], [9.162, 9.509, 10.675], [3.097, 2.569, 8.026], [2.08, 8.963, 5.83], [1.762, 10.338, 6.661], [2.645, 7.499, 6.312], [8.332, 1.097, 7.31], [2.472, 10.2, 8.104], [7.482, 9.965, 5.49], [10.321, 6.966, 8.36], [2.485, 8.743, 10.261], [4.007, 6.961, 5.622], [0.517, 5.808, 9.27], [10.031, 8.12, 14.362], [2.395, 1.121, 5.906], [9.46, 9.927, 9.132], [3.955, 4.242, 10.021], [0.201, 0.15, 6.99], [9.241, 6.435, 7.239], [7.943, 5.784, 7.93], [0.299, 2.324, 10.355], [3.154, 8.936, 8.838], [7.95, 8.39, 10.861], [3.062, 2.942, 9.62], [5.884, 4.93, 5.338], [4.995, 4.126, 22.376], [4.997, 7.627, 22.369], [7.522, 0.633, 22.57], [-0.183, 7.351, 20.219], [7.52, 7.631, 22.567], [3.738, 0.626, 23.953], [5.27, 0.674, 20.123], [8.988, 4.129, 23.965], [2.268, 7.623, 22.56], [6.551, 0.694, 18.619], [6.236, 5.869, 20.831], [-0.252, 0.639, 22.372], [0.272, 2.729, 18.262], [3.726, 6.121, 19.99], [3.74, 4.124, 23.959], [2.29, 2.437, 18.185], [4.521, 7.99, 15.94], [5.028, 2.378, 24.333], [3.975, 9.378, 19.602], [-0.256, 4.127, 22.382], [8.988, 7.63, 23.954], [0.114, 4.142, 20.048], [2.205, 5.986, 18.551], [2.589, 2.372, 24.388], [3.889, 2.059, 19.489], [1.116, 5.863, 20.813], [-0.22, 9.381, 24.316], [8.884, 2.834, 20.107], [1.157, 9.377, 22.849], [-0.254, 7.625, 22.371], [2.272, 0.63, 22.563], [2.59, 9.374, 24.374], [6.126, 2.57, 20.754], [2.534, 9.251, 18.148], [4.326, 4.054, 20.288], [0.297, 5.485, 18.508], [7.839, 5.884, 24.387], [8.992, 0.63, 23.956], [4.999, 0.637, 22.374], [1.153, 2.377, 22.862], [5.562, 0.874, 14.977], [5.028, 9.378, 24.321], [6.282, 9.362, 20.666], [6.404, 5.879, 22.858], [7.461, 4.347, 20.128], [7.52, 4.13, 22.579], [1.457, 9.513, 16.178], [2.59, 5.879, 24.384], [5.082, 7.609, 20.216], [6.407, 9.381, 22.857], [9.231, 0.277, 18.836], [7.958, 9.869, 14.25], [0.159, 0.638, 20.173], [5.608, 4.403, 18.885], [3.737, 7.624, 23.948], [1.152, 5.874, 22.861], [7.841, 9.38, 24.385], [8.006, 7.781, 14.835], [-0.221, 5.881, 24.333], [6.404, 2.38, 22.864], [1.681, 0.515, 18.737], [3.997, 9.791, 16.793], [6.782, 7.506, 13.191], [2.968, 2.079, 16.292], [4.025, 8.899, 14.307], [2.392, 4.055, 19.477], [3.197, 7.377, 17.362], [6.504, 8.159, 16.113], [7.841, 2.379, 24.392], [5.028, 5.878, 24.325], [-0.22, 2.376, 24.336], [2.269, 4.126, 22.576], [3.799, 4.124, 15.509], [8.588, 2.152, 17.957], [6.035, 7.376, 18.496], [2.402, 10.057, 12.377], [7.971, 4.243, 18.11], [7.93, 5.951, 15.556], [6.121, 8.304, 11.674], [9.024, 5.526, 20.421], [4.611, 5.958, 15.525], [0.034, 8.973, 11.339], [7.264, 1.097, 14.306], [1.307, 7.84, 18.898], [6.502, 5.458, 17.003], [10.28, 9.705, 15.339], [8.182, 1.448, 15.94], [9.06, 8.913, 16.552], [0.634, 9.331, 20.775], [3.429, 0.37, 14.874], [1.02, 2.346, 20.788], [7.472, 9.189, 18.287], [5.466, 3.609, 16.163], [1.804, 7.544, 12.579], [8.686, 8.041, 19.359], [6.194, 10.51, 12.212]]}, "run_times": ["melt and quench of 2 cells with the learned potential PET-MAD, 64 runs (168 atoms): 3,313 to 7,117 s each on 4 vCPUs (AMD EPYC).", "r²SCAN relaxation, 127 runs (168 atoms): 425 to 18,325 s each on 16 vCPUs (AMD EPYC, Intel Xeon).", "HSE06 single point, 4 runs (168 atoms): 764 to 3,109 s each on 16 vCPUs (AMD EPYC, Intel Xeon)."]}